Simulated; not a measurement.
{"formula": "Mg4NiGa", "space_group": "C2/c", "property": "optical response and colour of a metal", "method": {"name": "r²SCAN", "program": "dft", "known_error": "In our tests on 21 metals, its reflectance near 633 nm missed the measured one by 4 percentage points in the median, but by 19 to 28 in copper, TiN and AuAl₂, and in an earlier test by 38 in VN."}, "notes": ["The spectrum is that of independent particles, without local fields or spin–orbit coupling. The free electrons' damping isn't calculated, but taken as 0.1 eV. The transitions between bands are smeared by 0.1 eV, and their lifetimes, which would smooth peaks and dips, are left out.", "A reflectance is a flat surface's at normal incidence, and the colour is that of its mirror reflection in daylight. They and ε are means over polarisations. The film is free-standing and has that mean ε, and the sunlight is AM1.5G. The sphere is far smaller than the wavelength, and a value for a range is a mean over photon energy. The dip is the lowest clear local minimum from 390 to 750 nm, and its place is only rough.", "The lowest plasmon is taken as the first energy at which ε₁ rises through zero with an ε₂ under 2, or under 5 if that zero is sharp. The strongest peak of energy loss can lie far higher. Over 8 eV ε₁ often grazes zero, so the plasmon can be many eV wide, and another zero could have counted. Its energy hasn't been tested against measurement."], "structure": {"cell": {"a": 7.858, "b": 12.126, "c": 5.093, "beta": 111.05}, "sites": [["Mg", "8f", 0.1139, 0.1729, 0.0633], ["Mg", "8f", 0.2099, 0.4259, 0.3408], ["Ni", "4e", 0, 0.0029, 0.25], ["Ga", "4e", 0, 0.6302, 0.25]], "relaxed_in": "r²SCAN", "starting_structure": "a calculated one from the Alexandria database"}, "values": {"unscreened_plasma_energy_of_free_electrons_eV": 4.54, "least_unscreened_plasma_energy_over_polarisations_eV": 4.12, "polarisation_of_plasmon_and_onset": "in the direction in which the crystal conducts best", "lowest_plasmon_eV": 11.93, "interband_onset_eV": null, "reflectance_percent": {"450 nm": 70, "550 nm": 69, "633 nm": 70, "650 nm": 70}, "permittivity_at_633_nm": {"ε1": -15, "ε2": 22}, "dip_in_reflectance": {"wavelength_nm": 520, "reflectance_percent": 69}, "interband_ε2": {"0.5 eV": 114, "0.75 eV": 82, "1 eV": 60, "1.25 eV": 40, "1.5 eV": 29, "2 eV": 21, "3 eV": 10, "5 eV": 2.4}, "plasmonic_quality_−ε1/ε2_at_633_nm": 0.69, "colour_CIELAB": {"L*": 87, "a*": 1, "b*": -1, "C*": 1}, "sunlight_absorbed_by_an_opaque_piece_percent": 26, "daylight_through_a_10_nm_film_percent": 19, "width_of_hyperbolic_range_eV": 0.0, "absorption_of_a_small_sphere_in_water_um2_per_um3": {"400 to 700 nm": 12, "700 to 1350 nm": 3.1}, "mean_interband_ε2_from_800_to_2500_nm": 61}, "ground_state": {"method": "r²SCAN", "program": "dft", "energy_above_hull_meV_per_atom": 71, "magnetic_order": "none"}, "notes_on_the_results": {"notes": ["The free electrons' plasma energy is 4.54 eV (5.0 along b, 4.5 at 6° from a and 4.1 nearly perpendicular to the ab plane). The plasmon is given for light polarised in the direction in which the crystal conducts best. With the transitions between bands, the lowest plasmon lies at 11.93 eV, where that polarisation's ε₁ rises through zero and ε₂, with the free electrons' part, is 0.39.", "For light polarised in the direction in which the crystal conducts best, the ε₂ of the transitions between bands is already over 1 at 0.3 eV, the lowest energy that is looked at, so no onset is given. A clear window, in which it stays under 1 just above the plasmon, is looked for only where the plasmon lies under 5 eV.", "At 633 nm, depending on the polarisation, the reflectance runs from 69 to 71%, a contrast of 3 points by the unrounded values.", "The absorption of a small sphere of it in water has no strong, clear peak between 0.5 and 5 eV, but rises to 171 μm² per μm³ by 5 eV. The sphere's plasmon needs ε₁ near −3.5 and a small ε₂."]}, "run_times": {"this_property": ["r²SCAN single point with independent-particle optics (12 atoms, 324 k-points, 149 bands, k·p interpolation between the k-points): 42 s on 16 vCPUs (AMD EPYC)."]}}